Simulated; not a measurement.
{"material": "amorphous SiO₂/largely crystalline HfO₂ with an oxide layer of 50% Nb and 50% Zr", "family": "dipole layers between amorphous silica and largely crystalline hafnia", "design": {"dopant": "Nb", "codopant": "Zr", "share": 50}, "added_cations_1e14_per_cm2": {"Nb": 3.63, "Zr": 3.63}, "method": "Learned potentials made this structure. NEP89 quenched the two films, and PET-MAD relaxed them, and then, with every mass set to 25 u, melted the middle of the stack at 5000 K, held it at 3200 K for 4.5 ps, cooled it to 1400 K in 9 ps and then to 100 K, and relaxed it. r²SCAN at 500 eV (PAW, Γ point, dipole correction) then relaxed it for up to 12 steps, towards 0.12 eV/Å. Atoms tagged 0 stayed where the potentials put them, and those tagged 2 moved as one body. The undoped stacks' and crystalline oxides' values were calculated beforehand in the DFT code, with the same PAW files. A threshold shift is the vacuum step of a blank, which is the same stack with a layer of HfO₂, less this stack's.", "check_against_measurements": "This method missed its check: for six elements, differences between mean shifts were 0.32 V off, where 0.25 was allowed and predicting no change gives 0.44. That supports a large change's direction, and not its size. The other quantities are unchecked. No measured shift was compared for Nb. No measured shift was compared for Zr.", "limits": "There is no silicon channel, gate metal or fixed charge, and the layer was put at the interface by hand. The potentials have no explicit long-range electrostatics. PET-MAD's energies favour large dipoles more than r²SCAN's do, so it probably exaggerates differences between layers. The slab's free faces can set its gap. The melt's height is fixed by an assumed volume for each oxide, which the added thickness mostly repeats.", "note": "This is one small glass. Its step scatters from glass to glass by 0.6 to 1.2 V, depending on the layer, so only the mean of many is a prediction. A state's shares are as the DFT code divides it among the atoms, and another division would give other shares.", "zero_of_the_shifts": "The blank only adds HfO₂ to HfO₂, which should shift nothing, yet its vacuum step lies 0.26 ± 0.05 V from that of the stack with no layer, for an unknown cause. So the zero of these shifts is unsure by about that much, and those from the blank were mostly more negative than the measured ones. This layer's mean shift is negative from the blank and positive from the stack with no layer, so the calculation doesn't show which way it moves a threshold.", "threshold_shift_of_all_cells_V": {"mean": -0.132, "standard_error": 0.067, "cells": 126, "mean_from_the_stack_with_no_layer": 0.133}, "r2SCAN": {"vacuum_step_hafnia_less_silica_eV": -2.019, "slab_gap_eV": 3.214, "highest_filled_state_shares": {"O": 0.93, "Si": 0.0, "Hf": 0.03, "Nb": 0.01, "Zr": 0.03}, "lowest_empty_state_shares": {"O": 0.32, "Si": 0.0, "Hf": 0.05, "Nb": 0.62, "Zr": 0.01}, "threshold_shift_V": 0.848, "largest_force_left_eV_per_angstrom": 0.08, "dopants": {"Nb": {"effective_coordination_number": 4.84, "oxygen_bond_angstrom": 1.937, "share_of_its_oxygens_on_Si": 0.2, "share_of_its_oxygens_on_Hf": 0.7}, "Zr": {"effective_coordination_number": 5.2, "oxygen_bond_angstrom": 2.08, "share_of_its_oxygens_on_Si": 0.1, "share_of_its_oxygens_on_Hf": 0.8}}, "Si_O_Si_bridges": 45, "oxygens_on_one_Si": 6, "O_O_bonds": 0}, "structure_from_the_learned_potentials": {"cell_angstrom": [10.5, 10.5, 29.0], "elements": "O O O O O Si Si O O O O O O O Si O O Si O O O Si Si Si Si O O Si O O O Si O Si O O O O O O O Si O O O Si O Si O O Si Si O O Si O Si O O Si Si O O O Si O Si O O Si O Si Hf Hf Hf Hf Hf O O O O Hf O O Hf O Hf Hf Hf O O O O Hf O Hf O O O O O O O O O O O O O O O Hf Hf O Hf O Hf O O O Hf O Hf O O O O Hf O Hf O Hf Hf Hf O O O O O O O O O Hf Nb Zr O Zr O Nb O O O O O O O O O Zr O O O O O O Zr Nb O Nb", "tags": "11101111001111100001111010001011000001101101100001000001001011000110000121212121212221212211122211122221221121121221221211112211111121221221221111111111111111111111111111", "positions_angstrom": [[2.354, 8.38, 13.082], [2.324, 8.606, 10.496], [2.113, 4.673, 9.821], [6.349, 4.383, 5.492], [7.13, 8.902, 9.111], [5.256, 6.81, 13.29], [1.627, 3.744, 11.071], [5.416, 7.433, 11.79], [3.03, 7.819, 5.845], [0.044, 4.913, 8.223], [10.251, 0.278, 9.695], [7.956, 3.631, 11.849], [8.463, 9.78, 11.34], [5.97, 5.097, 11.07], [2.081, 9.414, 11.905], [4.617, 9.996, 6.013], [5.6, 1.878, 5.499], [1.66, 4.864, 8.279], [2.139, 3.711, 7.247], [6.504, 6.071, 13.983], [7.811, 7.161, 11.003], [6.432, 3.591, 11.312], [2.484, 9.253, 9.029], [7.954, 4.515, 5.757], [6.314, 6.597, 10.698], [3.749, 8.804, 8.194], [10.024, 2.492, 7.178], [2.183, 3.877, 5.626], [6.438, 2.822, 9.865], [4.959, 3.397, 7.572], [2.306, 4.686, 14.723], [9.34, 3.128, 11.199], [3.728, 3.622, 5.196], [8.817, 10.15, 5.893], [9.662, 0.844, 5.161], [1.021, 2.878, 5.031], [1.15, 9.013, 8.191], [5.41, 3.146, 12.509], [6.129, 6.611, 9.081], [2.187, 6.271, 7.684], [0.325, 1.943, 15.169], [2.867, 1.254, 10.371], [5.723, 0.973, 7.971], [9.61, 8.287, 9.523], [2.602, 0.349, 9.088], [6.803, 7.678, 8.044], [1.872, 5.429, 5.217], [10.202, 9.527, 8.675], [5.679, 7.827, 6.874], [3.008, 0.286, 11.688], [5.149, 3.364, 5.944], [10.038, 2.383, 5.55], [9.385, 9.998, 7.394], [8.171, 4.303, 7.372], [5.798, 0.552, 6.389], [4.112, 2.157, 9.884], [9.48, 3.697, 8.12], [8.848, 3.365, 5.01], [9.553, 1.647, 11.806], [4.233, 8.568, 6.679], [8.22, 8.558, 10.304], [9.184, 3.128, 9.585], [7.244, 10.468, 6.009], [8.555, 5.945, 5.24], [9.135, 7.288, 5.959], [1.586, 2.217, 10.542], [5.306, 2.334, 8.793], [8.223, 7.359, 7.318], [0.26, 7.228, 6.137], [1.817, 6.752, 6.172], [8.934, 8.699, 5.158], [9.845, 0.171, 11.269], [0.983, 1.384, 23.553], [5.127, 4.933, 19.79], [3.578, 3.134, 22.468], [10.428, 8.242, 19.828], [8.826, 6.634, 22.445], [1.127, 6.421, 19.916], [2.461, 4.883, 22.173], [6.182, 9.472, 16.124], [7.706, 4.885, 22.161], [6.592, 5.173, 15.802], [4.948, 3.138, 23.942], [7.39, 10.128, 23.978], [6.242, 1.382, 23.565], [8.768, 1.337, 18.221], [3.578, 6.636, 22.466], [5.219, 1.428, 19.967], [8.824, 10.134, 22.444], [2.135, 3.132, 23.99], [9.035, 4.894, 18.346], [1.715, 8.6, 19.009], [1.093, 10.353, 17.103], [6.243, 4.884, 23.562], [10.193, 3.134, 23.92], [0.987, 4.882, 23.555], [4.195, 8.509, 18.216], [1.131, 5.398, 17.444], [1.07, 3.376, 20.128], [4.988, 1.39, 21.983], [4.988, 8.384, 21.982], [7.392, 6.634, 23.976], [2.133, 6.634, 23.982], [6.44, 10.453, 19.567], [7.707, 8.383, 22.158], [10.235, 1.387, 21.964], [6.124, 1.51, 17.102], [9.017, 3.128, 20.288], [10.236, 8.388, 21.965], [7.672, 3.565, 16.268], [5.024, 3.839, 15.379], [6.244, 8.382, 23.56], [7.784, 6.632, 18.551], [7.391, 3.135, 23.978], [0.987, 8.385, 23.553], [6.996, 8.467, 18.441], [3.576, 10.137, 22.465], [4.947, 10.137, 23.937], [2.684, 3.721, 12.272], [2.132, 10.135, 23.986], [1.024, 3.734, 15.929], [9.041, 6.648, 20.34], [2.49, 2.951, 18.81], [3.933, 10.096, 20.301], [10.194, 6.635, 23.92], [4.947, 6.636, 23.942], [3.833, 3.128, 20.39], [5.4, 8.478, 19.862], [5.379, 6.722, 16.536], [2.766, 10.168, 18.347], [3.539, 4.82, 18.52], [10.332, 4.899, 19.878], [8.824, 3.135, 22.445], [10.253, 1.532, 19.812], [2.46, 1.386, 22.17], [10.235, 4.882, 21.967], [8.838, 10.274, 16.239], [2.462, 8.388, 22.172], [4.986, 4.889, 21.982], [9.584, 10.106, 20.195], [10.191, 10.14, 23.919], [7.706, 1.384, 22.167], [9.654, 7.664, 18.092], [7.299, 10.318, 17.553], [3.98, 3.679, 13.687], [2.367, 6.878, 14.426], [0.402, 2.563, 17.744], [7.761, 3.274, 18.167], [6.306, 3.093, 19.694], [4.352, 1.765, 16.246], [3.951, 1.478, 18.408], [3.78, 1.902, 14.415], [8.001, 6.519, 16.46], [3.738, 10.462, 16.413], [0.542, 9.944, 12.061], [4.02, 5.75, 13.336], [6.434, 5.002, 18.095], [3.863, 6.742, 20.21], [2.834, 2.811, 16.75], [2.588, 6.688, 18.456], [4.603, 7.983, 14.274], [9.947, 4.701, 15.446], [0.113, 4.084, 11.56], [2.801, 7.474, 16.34], [0.494, 7.211, 14.847], [1.675, 1.012, 19.432], [10.028, 6.436, 16.344], [10.251, 0.954, 16.603], [6.335, 6.618, 20.052], [4.725, 8.349, 16.159]]}, "structure_after_r2SCAN": {"cell_angstrom": [10.5, 10.5, 29.0], "elements": "O O O O O Si Si O O O O O O O Si O O Si O O O Si Si Si Si O O Si O O O Si O Si O O O O O O O Si O O O Si O Si O O Si Si O O Si O Si O O Si Si O O O Si O Si O O Si O Si Hf Hf Hf Hf Hf O O O O Hf O O Hf O Hf Hf Hf O O O O Hf O Hf O O O O O O O O O O O O O O O Hf Hf O Hf O Hf O O O Hf O Hf O O O O Hf O Hf O Hf Hf Hf O O O O O O O O O Hf Nb Zr O Zr O Nb O O O O O O O O O Zr O O O O O O Zr Nb O Nb", "tags": "11101111001111100001111010001011000001101101100001000001001011000110000121212121212221212211122211122221221121121221221211112211111121221221221111111111111111111111111111", "positions_angstrom": [[2.488, 8.547, 13.064], [2.335, 8.679, 10.488], [2.106, 4.711, 9.822], [6.349, 4.383, 5.492], [7.136, 8.885, 9.13], [5.351, 7.035, 13.258], [1.605, 3.804, 11.072], [5.469, 7.535, 11.714], [3.03, 7.819, 5.845], [0.044, 4.913, 8.223], [10.249, 0.274, 9.7], [7.94, 3.657, 11.844], [8.496, 9.737, 11.359], [5.947, 5.126, 11.062], [2.118, 9.52, 11.873], [4.617, 9.996, 6.013], [5.6, 1.878, 5.499], [1.66, 4.864, 8.279], [2.139, 3.711, 7.247], [6.608, 6.315, 13.954], [7.843, 7.112, 10.968], [6.42, 3.621, 11.301], [2.485, 9.293, 9.008], [7.954, 4.515, 5.757], [6.326, 6.607, 10.666], [3.749, 8.804, 8.194], [10.024, 2.492, 7.178], [2.183, 3.877, 5.626], [6.432, 2.824, 9.873], [4.959, 3.397, 7.572], [2.392, 4.98, 14.716], [9.319, 3.135, 11.195], [3.728, 3.622, 5.196], [8.817, 10.15, 5.893], [9.662, 0.844, 5.161], [1.021, 2.878, 5.031], [1.15, 9.013, 8.191], [5.39, 3.217, 12.51], [6.13, 6.596, 9.056], [2.187, 6.271, 7.684], [0.409, 2.342, 15.125], [2.861, 1.313, 10.321], [5.723, 0.973, 7.971], [9.627, 8.279, 9.518], [2.58, 0.395, 9.049], [6.803, 7.678, 8.044], [1.872, 5.429, 5.217], [10.202, 9.527, 8.675], [5.679, 7.827, 6.874], [3.042, 0.374, 11.645], [5.149, 3.364, 5.944], [10.038, 2.383, 5.55], [9.385, 9.998, 7.394], [8.171, 4.303, 7.372], [5.798, 0.552, 6.389], [4.093, 2.217, 9.84], [9.48, 3.697, 8.12], [8.848, 3.365, 5.01], [9.518, 1.65, 11.8], [4.233, 8.568, 6.679], [8.244, 8.529, 10.306], [9.178, 3.121, 9.582], [7.244, 10.468, 6.009], [8.555, 5.945, 5.24], [9.135, 7.288, 5.959], [1.592, 2.272, 10.568], [5.313, 2.344, 8.781], [8.223, 7.359, 7.318], [0.26, 7.228, 6.137], [1.817, 6.752, 6.172], [8.934, 8.699, 5.158], [9.844, 0.175, 11.273], [1.2, 1.843, 23.486], [5.318, 5.362, 19.739], [3.794, 3.593, 22.401], [10.596, 8.695, 19.754], [9.043, 7.093, 22.377], [1.312, 6.902, 19.898], [2.678, 5.342, 22.105], [6.314, 9.792, 16.036], [7.923, 5.344, 22.093], [6.694, 5.508, 15.803], [5.165, 3.597, 23.874], [7.607, 10.587, 23.911], [6.459, 1.841, 23.497], [8.877, 1.694, 18.172], [3.795, 7.095, 22.398], [5.405, 1.835, 19.896], [9.041, 10.593, 22.376], [2.352, 3.591, 23.922], [9.203, 5.362, 18.283], [1.871, 9.043, 18.923], [1.193, 10.8, 17.081], [6.46, 5.343, 23.494], [10.41, 3.593, 23.852], [1.204, 5.34, 23.488], [4.335, 8.914, 18.151], [1.249, 5.76, 17.503], [1.245, 3.825, 20.072], [5.205, 1.849, 21.915], [5.205, 8.843, 21.914], [7.608, 7.093, 23.908], [2.35, 7.093, 23.914], [6.61, 10.852, 19.518], [7.924, 8.842, 22.09], [10.452, 1.846, 21.896], [6.244, 1.847, 17.015], [9.215, 3.581, 20.197], [10.452, 8.847, 21.898], [7.807, 3.929, 16.279], [5.148, 4.017, 15.377], [6.461, 8.84, 23.492], [7.927, 7.063, 18.517], [7.608, 3.594, 23.91], [1.204, 8.844, 23.485], [7.102, 8.863, 18.356], [3.793, 10.596, 22.397], [5.164, 10.596, 23.869], [2.669, 3.913, 12.271], [2.349, 10.594, 23.918], [1.095, 4.085, 15.937], [9.226, 7.097, 20.276], [2.688, 3.413, 18.797], [4.106, 10.547, 20.226], [10.411, 7.094, 23.852], [5.164, 7.095, 23.874], [4.043, 3.57, 20.331], [5.548, 8.903, 19.79], [5.452, 7.051, 16.493], [2.92, 10.602, 18.251], [3.739, 5.268, 18.474], [10.545, 5.368, 19.78], [9.041, 3.594, 22.378], [10.44, 1.969, 19.724], [2.676, 1.845, 22.102], [10.452, 5.341, 21.9], [8.933, 10.654, 16.153], [2.679, 8.847, 22.104], [5.202, 5.348, 21.915], [9.774, 10.554, 20.149], [10.408, 10.599, 23.851], [7.923, 1.842, 22.099], [9.779, 8.121, 18.033], [7.408, 10.707, 17.459], [3.989, 3.904, 13.633], [2.478, 7.125, 14.443], [0.409, 2.966, 17.712], [7.988, 3.696, 18.178], [6.499, 3.491, 19.643], [4.474, 2.21, 16.234], [4.135, 1.925, 18.33], [3.674, 2.235, 14.449], [8.097, 6.886, 16.41], [3.887, 10.831, 16.366], [0.572, 10.005, 12.072], [4.131, 5.96, 13.355], [6.608, 5.407, 18.08], [4.046, 7.187, 20.157], [2.91, 3.223, 16.766], [2.752, 7.123, 18.416], [4.754, 8.255, 14.21], [10.048, 5.085, 15.453], [0.085, 4.097, 11.562], [2.915, 7.835, 16.318], [0.617, 7.516, 14.825], [1.871, 1.484, 19.353], [10.126, 6.811, 16.334], [10.317, 1.344, 16.545], [6.511, 7.05, 20.024], [4.848, 8.71, 16.079]]}, "run_times": ["melt and quench of 2 cells with the learned potential PET-MAD, 64 runs (170 atoms): 2,002 to 7,638 s each on 4 vCPUs (AMD EPYC, Intel Xeon).", "r²SCAN relaxation, 128 runs (170 atoms): 120 to 1,322 s each on 16 vCPUs (AMD EPYC, Intel Xeon).", "HSE06 single point, 4 runs (170 atoms): 693 to 792 s each on 16 vCPUs (AMD EPYC)."]}